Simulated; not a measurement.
{"property": "migration barrier of a dopant or an impurity", "host": "GaP", "host_structure": "zinc-blende", "guest": "C", "defect": "interstitial C", "charge": 0, "unpaired_electrons": 0, "choice_of_charge": "A rough first look in r²SCAN tried the charges +4, +2, 0 and −2. This one was taken as the lowest of those over part of the gap. It needn't be the stable one at a given Fermi level.", "definition": "The highest point of the lowest path that was found on which the guest can travel without end in at least one direction, counted from the defect's lowest form (a form is a relaxed local minimum), at a fixed charge and spin. As for diffusion in equilibrium, the path needn't pass through that form, though a guest that starts there has to get out of it first. The guest may take a host atom's site while that atom stays beside it (within 3.3 Å for the lowest form, unless the path has a lower one, and about 4.7 Å on the way, or 0.3 Å more in the larger cell). It leaves out the energy to form the defect, and any trapping at others.", "method": "Plane-wave PAW DFT in our DFT code, on the host's r²SCAN lattice, with the supercell fixed and all atoms free. Forms were relaxed from many starts and joined by climbing-image elastic bands, in r²SCAN at 420 eV, in 64 sites with 2×2×2 k-points. The search then went on from its low forms and hops in 216 sites with one mean-value k-point. In all it took 119 relaxations and 77 bands in r²SCAN. r²SCAN's barrier is from single points on the deciding structures, at 520 eV with 2×2×2 k-points. HSE06's adds to each of those the change from r²SCAN to HSE06 in the 64-site cell, where both relaxed the forms and the bands. HSE06 had no search of its own. The barrier has no spin polarisation. Single points at 420 eV, with the searches' k-points, then tested the lowest form and the highest saddle against r²SCAN's triplet and, if that lay under 2.5 eV above, against a start with opposite spins. Warnings about magnetism can come from those. There is no zero-point, thermal, spin–orbit or added dispersion term.", "known_errors": "Against measured barriers of interstitials, r²SCAN missed 13 in covalent semiconductors, mostly silicon, by 0.11 eV on average (at worst 0.75 too low); 5 of H, Li and He in TiO₂, SnO₂ and In₂O₃ by 0.42 eV on average (at worst 1.15 too low); and 10 loosely measured ones, most in nitrides, by 0.43 eV on average (at worst 1.15 too low). HSE06 did about as well. None was of a halogen or in HfO₂, ZrO₂ or Al₂O₃, and a measured barrier can include trapping or be along a harder direction. The search can miss a lower form or path. A second one, with other random starts and twice the effort, moved 3 of 97 barriers by over 0.1 eV. VASP, on the same structures, came within 0.02 eV of 18 r²SCAN barriers of closed-shell defects in hosts with a gap, on average, and 0.11 at worst.", "migration_barrier_eV": {"r2SCAN": 0.81, "HSE06": 0.92}, "r2SCAN_barrier_is_for_travel": "in all three dimensions", "directions": {"about": "These are r²SCAN's as relaxed, and those by extent count from form A. Directions and planes are in the conventional cell, and stand for their equivalents, which together may span more dimensions than one path does. All but the lowest had a lighter search, and so are upper bounds.", "r2SCAN_barriers_by_extent_of_travel_eV": {"in all three dimensions": 0.82}}, "path": {"about": "Structures and energies here are r²SCAN's as relaxed, before the final single points, and energies count from form A. A letter stands for all of a form's copies by symmetry, and a hop may be taken either way. Up to five of the lowest forms are listed, with those on the path. Other atoms than those named may lie well off their sites.", "forms": {"A": {"r2SCAN_energy_eV": 0.0, "is": "C between the sites. Nearest to the guest are 2 P at 1.74 Å and 1 Ga at 1.86 Å."}, "B": {"r2SCAN_energy_eV": 0.21, "is": "C 0.9 Å from a site of P. Nearest to the guest are 1 P at 1.66 Å and 2 Ga at 1.96 Å."}, "C": {"r2SCAN_energy_eV": 0.22, "is": "C 0.8 Å from a site of P, with a displaced P atom 1.7 Å from it. Nearest to the guest are 1 P at 1.70 Å and 2 Ga at 1.97 to 1.99 Å."}, "D": {"r2SCAN_energy_eV": 0.53, "is": "C 0.4 Å from a site of P, with a displaced P atom 1.8 Å from it. Nearest to the guest are 1 P at 1.78 Å and 3 Ga at 2.01 to 2.10 Å."}, "E": {"r2SCAN_energy_eV": 1.09, "is": "C on a site of P, with a displaced P atom 3.2 Å from it. Nearest to the guest are 4 Ga at 2.02 to 2.04 Å."}}, "hops": [{"hop": 1, "between": ["A", "B"], "largest_moves": "C by 1.4 Å", "r2SCAN_energies_along_it_eV": [0.03, 0.24, 0.82, 0.45, 0.21], "is_the_highest": true}], "a_sequence_of_hops_that_repeats": [1, 1], "at_the_highest_saddle": "Nearest to the guest are 1 P at 1.77 Å, 1 Ga at 1.95 Å and 1 Ga at 2.19 Å."}, "r2SCAN_as_relaxed_by_sites_in_the_supercell_eV": {"64": 0.74, "216": 0.82, "64, for the larger cell's form and saddle": 0.74}, "structures": {"about": "The cells are the host's r²SCAN ones. The atoms are those within 4.5 Å of the guest, in Å from it, as r²SCAN relaxed them. The saddle needn't lie beside the lowest form.", "space_group": "F-43m (216)", "conventional_cell_ang": [[5.451, 0.0, 0.0], [0.0, 5.451, 0.0], [0.0, 0.0, 5.451]], "supercell_ang": [[0.0, -16.353, 0.0], [-16.353, 0.0, 0.0], [0.0, 0.0, -16.353]], "lowest_form": ["C 0.00 0.00 0.00", "P -1.15 0.54 1.20", "P 1.20 0.54 -1.15", "Ga 0.03 -1.86 0.03", "Ga 0.01 1.76 -2.74", "Ga -2.74 1.76 0.01", "Ga 0.04 1.75 2.79", "Ga 2.79 1.75 0.04", "P -1.45 -2.73 -1.45", "P 1.51 -2.72 1.50", "P -1.36 3.09 -1.36", "P 1.42 3.09 1.42", "Ga -2.52 -1.03 2.58", "Ga 2.58 -1.03 -2.52", "Ga -2.66 -1.07 -2.66", "Ga 2.73 -1.07 2.73", "P -4.04 0.30 -1.32", "P -1.32 0.30 -4.04", "P 1.38 0.30 4.09", "P 4.09 0.30 1.38", "Ga 0.03 4.40 0.03"], "highest_saddle": ["C 0.00 0.00 0.00", "P 0.16 1.69 -0.49", "Ga -1.81 -0.16 0.70", "Ga 1.28 -0.07 -1.78", "P 0.01 -1.16 2.03", "Ga 1.35 -2.64 0.79", "P 2.79 -1.35 -0.55", "Ga 1.50 2.98 0.87", "P -3.05 -1.48 -0.66", "P -0.08 -1.30 -3.26", "Ga -1.45 -2.68 -1.93", "Ga -1.45 2.84 -1.82", "Ga 1.32 0.12 3.52", "P 2.73 1.47 2.18", "P -2.81 1.43 2.11", "P -0.06 -3.99 -0.55", "Ga 4.07 0.08 0.81", "P 2.63 1.40 -3.22", "P -2.77 1.44 -3.22"]}, "warnings_in_any_run_including_those_set_aside": {"cutoff_below_recommended": "The cutoff of 420 eV is below the recommended 500 eV.", "neb_end_point": "The last end point is at least 0.073 eV higher than another geometry on the same side of the energy maximum, so the barrier from this end point is underestimated.", "barrier_in_doubt": "The path is highest at an end point, so it has no barrier, to the accuracy of force_tolerance.", "lost_moment": "An atom or the cell lost its initial magnetic moment."}, "run_times": ["a first look at one charge, with several r²SCAN relaxations side by side, in our DFT code (65 atoms): 844 s on 16 vCPUs (AMD EPYC).", "a stretch of the search, which is many r²SCAN relaxations and elastic bands, in our DFT code, 6 runs (65 to 217 atoms): 3,596 to 6,597 s each on 16 vCPUs (AMD EPYC).", "r²SCAN single point, in our DFT code, 2 runs (65 atoms): 37 to 50 s each on 16 vCPUs (AMD EPYC).", "r²SCAN single point, at the higher cutoff and on the finer mesh, in our DFT code, 2 runs (217 atoms): 328 to 351 s each on 16 vCPUs (AMD EPYC).", "relaxations in r²SCAN and then in HSE06, in our DFT code (65 atoms): 183 s on 16 vCPUs (AMD EPYC).", "elastic bands in r²SCAN and then in HSE06, with their ends' relaxations, in our DFT code (65 atoms): 1,359 s on 16 vCPUs (AMD EPYC).", "HSE06 single point, in our DFT code (65 atoms): 156 s on 16 vCPUs (AMD EPYC).", "r²SCAN single points that test a closed shell against spin-polarised states, in our DFT code (217 atoms): 736 s on 16 vCPUs (AMD EPYC).", "r²SCAN and HSE06 single points that test a closed shell against spin-polarised states, in our DFT code, 2 runs (65 atoms): 1,038 to 1,066 s each on 16 vCPUs (AMD EPYC)."]}